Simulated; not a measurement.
{"formula": "Sn2GeTe3", "space_group": "Immm", "property": "band gap", "method": {"name": "HSE06, without phonons or spin–orbit coupling, but for the values that name the coupling", "program": "dft", "known_error": "In our tests on 27 semiconductors to which it gave under 1 eV, HSE06 missed the measured gap by 0.2 eV on average."}, "notes": ["The change that spin–orbit coupling makes to the gap is from HSE06 made self-consistent with it.", "The gap with the coupling is the one to compare with measurement.", "In our tests on 16 gaps under 4 eV, HSE06 with the coupling was 0.2 eV narrower than measured on average, and it can be 1 eV narrower in an ionic crystal.", "Coordinates of k are in the reciprocal axes of the conventional cell."], "caution": "Some of these results are doubtful; see the notes after them.", "structure": {"cell": {"a": 4.378, "b": 6.218, "c": 13.176}, "sites": [["Sn", "4i", 0, 0, 0.3311], ["Ge", "2a", 0, 0, 0], ["Te", "2d", 0.5, 0, 0.5], ["Te", "4j", 0.5, 0, 0.1566]], "relaxed_in": "r²SCAN+rVV10", "starting_structure": "a calculated one from the Alexandria database"}, "values": {"band_gap_eV": 0.23, "gap_type": "direct", "valence_top_at": "zone-boundary point k = (0.5, 0.5, 0)", "conduction_bottom_at": "zone-boundary point k = (0.5, 0.5, 0)", "least_direct_gap_eV": 0.23, "band_gap_with_spin_orbit_eV": 0.07, "least_direct_gap_with_spin_orbit_eV": 0.07}, "ground_state": {"method": "r²SCAN+rVV10", "program": "dft", "energy_above_hull_meV_per_atom": 29, "band_gap_eV": 0.0, "band_gap_with_spin_orbit_eV": 0.0, "magnetic_order": "none"}, "notes_on_the_results": {"notes": ["In so narrow a gap the coupling may have inverted the bands, which this calculation doesn't check.", "The remaining notes are on the crystal's structure and ground state.", "Another structure of this formula, one from the Materials Project in space group P-3m1, lies 8 meV per atom below the crystal.", "The ground state's bands, in r²SCAN+rVV10, touch or overlap only slightly, and that functional can close a real gap."]}, "run_times": {"this_property": ["HSE06 single point with band energies, 4 runs (6 atoms, 72 k-points): from 17 s to 19 s (both of those: bands at 5 k-points) on 16 vCPUs (AMD EPYC), summing to 72 s.", "HSE06+SOC single point (6 atoms, 72 k-points): 93 s on 16 vCPUs (AMD EPYC).", "HSE06+SOC single point with band energies, 4 runs (6 atoms, 72 k-points): from 2.2 min (bands at 5 k-points) to 2.8 min (bands at 15 k-points) on 16 vCPUs (AMD EPYC), summing to 10 min.", "Together these used 3.4 vCPU-hours."]}}